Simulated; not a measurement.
{"formula": "Ca3Te2Se", "space_group": "Immm", "property": "electronic permittivity and Born charges", "method": {"name": "HSE06 perturbation theory, with the ions held, on the structure from r²SCAN+rVV10", "program": "dft", "known_error": "In our tests of HSE06 on 19 crystals without moments, the electronic permittivity was typically 2% from the measured one, and at worst 35% too low."}, "notes": ["The indices and the reflectance, at normal incidence, hold well below the gap and above the vibrations, and the polarisability is by Clausius and Mossotti's relation. A single permittivity is a mean over directions, and the single index and the reflectance follow from the mean electronic permittivity. The principal indices are listed lowest first, and the birefringence is their spread.", "Tensors have x along a and y in the plane of a and b, and a Born tensor is that of the atom at its site's listed position, with a row for each direction of the field. An element's sites are numbered in the structure's order.", "The structure's stability wasn't tested in HSE06.", "The values leave out spin–orbit coupling.", "The remaining notes are on the crystal's structure and ground state.", "The gap in r²SCAN+rVV10 is typically 20 to 30% too narrow, by our tests.", "With spin–orbit coupling a gap in r²SCAN+rVV10 is usually too narrow, so it needn't be nearer the real one than the gap without."], "caution": "Some of these results are doubtful; see the notes after them.", "structure": {"cell": {"a": 4.372, "b": 6.224, "c": 13.181}, "sites": [["Ca", "2a", 0, 0, 0], ["Ca", "4i", 0, 0, 0.345], ["Te", "4j", 0.5, 0, 0.1692], ["Se", "2d", 0.5, 0, 0.5]], "relaxed_in": "r²SCAN+rVV10", "starting_structure": "a calculated one from the Alexandria database"}, "values": {"electronic_permittivity": 5.52, "refractive_index": 2.35, "principal_refractive_indices": [2.349, 2.349, 2.353], "birefringence": 0.004, "reflectance_below_the_gap": 0.162, "electronic_polarisability_Å3_per_formula_unit": 25.7, "electronic_permittivity_tensor": [[5.54, 0, 0], [0, 5.52, 0], [0, 0, 5.52]], "born_charges_e": [{"site": "Ca1", "mean": 2.32, "tensor": [[2.35, 0, 0], [0, 2.2, 0], [0, 0, 2.42]]}, {"site": "Ca2", "mean": 2.34, "tensor": [[2.32, 0, 0], [0, 2.38, 0], [0, 0, 2.32]]}, {"site": "Te", "mean": -2.25, "tensor": [[-2.23, 0, 0], [0, -2.25, 0], [0, 0, -2.28]]}, {"site": "Se", "mean": -2.49, "tensor": [[-2.53, 0, 0], [0, -2.46, 0], [0, 0, -2.5]]}]}, "ground_state": {"method": "r²SCAN+rVV10", "program": "dft", "energy_above_hull_meV_per_atom": 23, "magnetic_order": "none"}, "notes_on_the_results": {"notes": ["Those differ slightly, which adds to the error of any difference between the runs, and can by itself fail a check.", "The field's k-mesh was a little too coarse. So HSE06's response is corrected by two thirds of the change that r²SCAN shows from that mesh to a converged one, since HSE06's electronic permittivity changed by about that share in our tests. Uncorrected, the mean electronic permittivity is 5.38."]}, "run_times": {"this_property": ["HSE06 single point (6 atoms, 24 k-points): 11 s on 16 vCPUs (AMD EPYC).", "HSE06 DFPT permittivity and Born charges with their ground state (6 atoms, 24 k-points): 7.7 min on 16 vCPUs (AMD EPYC).", "r²SCAN DFPT permittivity and Born charges with their ground state (6 atoms, 24 k-points): 58 s on 4 vCPUs (AMD EPYC).", "r²SCAN DFPT permittivity and Born charges with their ground state (6 atoms, 72 k-points, further k-points of its own for the field's response): 56 s on 4 vCPUs (AMD EPYC).", "Together these used 2.2 vCPU-hours."]}}